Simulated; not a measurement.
{"series": "Capture at the (+1/0) level of defects on a site of C in diamond", "what_changes": "the atom that is put in", "about": "These values are gathered from the members' own records, and the series may have further members that aren't given here. A pair of members is compared in the methods that have both. The methods disagree on it if two put it in opposite orders, each by more than any stated margin, and it's otherwise too close to tell if one is within that margin. Signs are counted likewise. A percentage is null where the mean size is within the margin. Agreement between methods doesn't show that they're right.", "quantities": [{"quantity": "the level above the valence band, in eV", "methods_and_checks": ["DFT, in supercells of 120 to 224 sites, with the screened hybrid HSE06, r²SCAN with 1/ε∞ of exact exchange (DD-r²SCAN), the middle-range hybrid HISS and plain r²SCAN. Each has its own band edges and its own curves, along the line between the two charges' minima. A small v is a vacancy. HSE06's levels passed their lab check, missing 55 measured ones, mostly in Si, Ge and GaN, by 0.13 eV on average (10% of the gap), while HISS's and r²SCAN's failed it. HSE06's differences within a host missed by 0.14 eV, nearly their own mean size, its only three in oxides were about 0.4 eV too shallow, and no gate oxide or silicon nitride was checked."], "members": [{"member": "v_C", "note": "Its own record has further notes.", "HSE06": 0.77, "HISS": 0.72}, {"member": "Li_C", "note": "Its own record has further notes.", "HSE06": 0.97}, {"member": "Be_C", "note": "Its own record has further notes. It's outside the gap in r²SCAN.", "HSE06": 0.1, "HISS": 0.24}, {"member": "N_C", "note": "Its own record has further notes.", "HSE06": 3.44, "HISS": 3.75}, {"member": "O_C", "note": "Its own record has further notes.", "HSE06": 2.08, "HISS": 2.37}, {"member": "F_C", "note": "Its own record has further notes.", "HSE06": 1.24}, {"member": "Mg_C"}, {"member": "Al_C", "note": "It's outside the gap in r²SCAN.", "HSE06": 0.07, "HISS": 0.15}, {"member": "S_C", "note": "Its own record has further notes.", "HSE06": 3.76, "HISS": 4.3}, {"member": "Cl_C", "note": "Its own record has further notes.", "HSE06": 2.69, "HISS": 3.13}, {"member": "Sc_C", "note": "Its own record has further notes.", "HSE06": 0.79, "HISS": 1.17}, {"member": "Ti_C", "note": "It's outside the gap in r²SCAN.", "HSE06": 0.05, "HISS": 0.3}, {"member": "V_C", "note": "Its own record has further notes."}, {"member": "Mn_C", "HSE06": 1.4, "HISS": 1.62}, {"member": "Fe_C", "note": "It's outside the gap in r²SCAN.", "HSE06": 0.38, "HISS": 0.63}, {"member": "Co_C", "HISS": 2.05}, {"member": "Ni_C", "note": "Its own record has further notes.", "HSE06": 1.39, "HISS": 1.55}, {"member": "Cu_C", "note": "Its own record has further notes.", "HSE06": 0.83, "HISS": 0.98}, {"member": "Zn_C", "note": "Its own record has further notes.", "HISS": 1.22}, {"member": "Ga_C", "note": "Its own record has further notes. It's outside the gap in r²SCAN.", "HSE06": 0.09}, {"member": "As_C", "HSE06": 5.11, "HISS": 5.78}, {"member": "Se_C", "HSE06": 3.86, "HISS": 4.47}, {"member": "Y_C", "note": "Its own record has further notes.", "HSE06": 1.17, "HISS": 1.62}, {"member": "Zr_C", "HSE06": 0.47, "HISS": 0.76}, {"member": "Nb_C", "note": "Its own record has further notes.", "HSE06": 2.49, "HISS": 2.77}, {"member": "Mo_C", "note": "Its own record has further notes.", "HSE06": 0.79}, {"member": "Tc_C", "HISS": 1.55}, {"member": "Ru_C", "note": "It's outside the gap in r²SCAN.", "HSE06": 0.09, "HISS": 0.42}, {"member": "Rh_C", "HSE06": 2.87, "HISS": 3.16}, {"member": "Pd_C", "note": "Its own record has further notes.", "HISS": 2.51}, {"member": "Ag_C", "note": "Its own record has further notes."}, {"member": "Cd_C", "HSE06": 1.6, "HISS": 1.93}, {"member": "In_C"}, {"member": "Sb_C", "note": "It's outside the gap in r²SCAN.", "HSE06": 5.13, "HISS": 5.81}, {"member": "Hf_C", "HSE06": 0.51, "HISS": 0.76}, {"member": "W_C", "HISS": 1.57}, {"member": "Re_C", "HSE06": 1.55, "HISS": 1.93}, {"member": "Os_C", "note": "It's outside the gap in r²SCAN.", "HSE06": 0.42, "HISS": 0.77}, {"member": "Ir_C", "HSE06": 3.13, "HISS": 3.46}, {"member": "Pt_C", "note": "Its own record has further notes.", "HSE06": 2.43, "HISS": 2.73}, {"member": "Au_C", "note": "Its own record has further notes.", "HSE06": 1.69, "HISS": 1.92}, {"member": "Hg_C", "note": "Its own record has further notes.", "HSE06": 1.7, "HISS": 2.04}]}, {"quantity": "the mean of the two charges' relaxation energies, in eV", "methods_and_checks": ["DFT, in supercells of 120 to 224 sites, with the screened hybrid HSE06, r²SCAN with 1/ε∞ of exact exchange (DD-r²SCAN), the middle-range hybrid HISS and plain r²SCAN. Each has its own band edges and its own curves, along the line between the two charges' minima. A small v is a vacancy. These missed their lab check: 20 in HSE06, mostly in GaN, were too large by 0.17 eV on average (53% of their mean), as an offset and not a factor, though changes within a host were good to 28%."], "members": [{"member": "v_C", "note": "Its own record has further notes.", "HSE06": 0.11}, {"member": "Li_C", "note": "Its own record has further notes.", "HSE06": 0.29}, {"member": "Be_C", "note": "Its own record has further notes.", "HSE06": 0.26, "HISS": 0.32}, {"member": "N_C", "note": "Its own record has further notes."}, {"member": "O_C", "note": "Its own record has further notes.", "HSE06": 0.83, "HISS": 1.14}, {"member": "F_C", "note": "Its own record has further notes.", "HISS": 0.62}, {"member": "Mg_C", "HSE06": 0.15}, {"member": "Al_C", "note": "HSE06's rests on an extended curve.", "HISS": 0.27}, {"member": "S_C", "note": "Its own record has further notes.", "HSE06": 0.56, "HISS": 0.63}, {"member": "Cl_C", "note": "Its own record has further notes.", "HISS": 0.85}, {"member": "Sc_C", "note": "Its own record has further notes.", "HISS": 0.26}, {"member": "Ti_C", "note": "r²SCAN's rests on an extended curve.", "HSE06": 0.25, "HISS": 0.32}, {"member": "V_C", "note": "Its own record has further notes.", "HSE06": 0.56, "HISS": 0.56}, {"member": "Mn_C", "HSE06": 0.06, "HISS": 0.06}, {"member": "Fe_C", "HSE06": 0.06, "HISS": 0.06}, {"member": "Co_C", "HSE06": 0.26, "HISS": 0.28}, {"member": "Ni_C", "note": "Its own record has further notes.", "HSE06": 0.21}, {"member": "Cu_C", "note": "Its own record has further notes.", "HSE06": 0.17}, {"member": "Zn_C", "note": "Its own record has further notes.", "HSE06": 0.18}, {"member": "Ga_C", "note": "Its own record has further notes.", "HSE06": 0.21, "HISS": 0.27}, {"member": "As_C", "HSE06": 0.11}, {"member": "Se_C", "HSE06": 0.41}, {"member": "Y_C", "note": "Its own record has further notes.", "HSE06": 0.09}, {"member": "Zr_C", "HSE06": 0.3, "HISS": 0.3}, {"member": "Nb_C", "note": "Its own record has further notes.", "HISS": 0.7}, {"member": "Mo_C", "note": "Its own record has further notes.", "HSE06": 0.1, "HISS": 0.09}, {"member": "Tc_C", "HSE06": 0.04, "HISS": 0.04}, {"member": "Ru_C", "HSE06": 0.06, "HISS": 0.05}, {"member": "Rh_C", "HSE06": 0.31, "HISS": 0.35}, {"member": "Pd_C", "note": "Its own record has further notes.", "HSE06": 0.24, "HISS": 0.28}, {"member": "Ag_C", "note": "Its own record has further notes.", "HISS": 0.17}, {"member": "Cd_C", "HISS": 0.14}, {"member": "In_C", "note": "HSE06's rests on an extended curve.", "HSE06": 0.18}, {"member": "Sb_C", "note": "HISS's rests on an extended curve.", "HISS": 0.24}, {"member": "Hf_C", "HSE06": 0.31, "HISS": 0.32}, {"member": "W_C", "HSE06": 0.08, "HISS": 0.07}, {"member": "Re_C", "HSE06": 0.04, "HISS": 0.04}, {"member": "Os_C", "HSE06": 0.05, "HISS": 0.05}, {"member": "Ir_C", "HSE06": 0.3, "HISS": 0.33}, {"member": "Pt_C", "note": "Its own record has further notes.", "HSE06": 0.33}, {"member": "Au_C", "note": "Its own record has further notes.", "HSE06": 0.17}, {"member": "Hg_C", "note": "Its own record has further notes.", "HSE06": 0.14}]}, {"quantity": "the classical barrier to capturing an electron, in eV, where the level is in the gap and the curves give one under 2.5", "methods_and_checks": ["DFT, in supercells of 120 to 224 sites, with the screened hybrid HSE06, r²SCAN with 1/ε∞ of exact exchange (DD-r²SCAN), the middle-range hybrid HISS and plain r²SCAN. Each has its own band edges and its own curves, along the line between the two charges' minima. A small v is a vacancy. These missed their lab check: half of 16 in HSE06 were 0.12 to 2.3 eV where the measured activation energy is under 0.09, so a high one doesn't show that the real capture is slow."], "members": [{"member": "v_C", "note": "Its own record has further notes. HSE06's is over 2.5."}, {"member": "Li_C", "note": "Its own record has further notes. HSE06's is not found, as the level stops moving."}, {"member": "Be_C", "note": "Its own record has further notes. HSE06's is over 2.5."}, {"member": "N_C", "note": "Its own record has further notes. HSE06's is not found, as the level stops moving. HISS's and r²SCAN's rest on an extended curve.", "HISS": 0.0}, {"member": "O_C", "note": "Its own record has further notes. HSE06's is 2.0 to over 2.5, by where the extension begins. HISS's rests on an extended curve. In HSE06 the range of the electron's barrier includes an extension from a point at which two orbitals seem to mix, which tends to be too high."}, {"member": "F_C", "note": "Its own record has further notes. HSE06's is not found, as the level stops moving."}, {"member": "Mg_C", "note": "HSE06's is over 2.5."}, {"member": "Al_C", "note": "HSE06's is over 2.5."}, {"member": "S_C", "note": "Its own record has further notes. HSE06's is not found, as the level stops moving."}, {"member": "Cl_C", "note": "Its own record has further notes. HSE06's, DD-r²SCAN's, HISS's and r²SCAN's rest on an extended curve."}, {"member": "Sc_C", "note": "Its own record has further notes. HSE06's is over 2.5."}, {"member": "Ti_C", "note": "HSE06's is over 2.5."}, {"member": "V_C", "note": "Its own record has further notes. HSE06's is not found, as the level stops moving."}, {"member": "Mn_C", "note": "HSE06's is over 2.5."}, {"member": "Fe_C", "note": "HSE06's is over 2.5."}, {"member": "Co_C", "note": "HSE06's is over 2.5."}, {"member": "Ni_C", "note": "Its own record has further notes. HSE06's is over 2.5."}, {"member": "Cu_C", "note": "Its own record has further notes. HSE06's is over 2.5."}, {"member": "Zn_C", "note": "Its own record has further notes. HSE06's is over 2.5."}, {"member": "Ga_C", "note": "Its own record has further notes. HSE06's is over 2.5."}, {"member": "As_C", "note": "HSE06's, HISS's and r²SCAN's rest on an extended curve.", "HSE06": 0.07, "HISS": 0.07}, {"member": "Se_C", "note": "HSE06's and HISS's rest on an extended curve."}, {"member": "Y_C", "note": "Its own record has further notes. HSE06's is over 2.5."}, {"member": "Zr_C", "note": "HSE06's is over 2.5."}, {"member": "Nb_C", "note": "Its own record has further notes. HSE06's is not found, as the level stops moving."}, {"member": "Mo_C", "note": "Its own record has further notes. HSE06's is over 2.5."}, {"member": "Tc_C", "note": "HSE06's is over 2.5."}, {"member": "Ru_C", "note": "HSE06's is over 2.5."}, {"member": "Rh_C", "note": "HSE06's is over 2.5."}, {"member": "Pd_C", "note": "Its own record has further notes. HSE06's is over 2.5."}, {"member": "Ag_C", "note": "Its own record has further notes. HSE06's is over 2.5."}, {"member": "Cd_C", "note": "HSE06's is over 2.5."}, {"member": "In_C", "note": "HSE06's is over 2.5."}, {"member": "Sb_C", "note": "HSE06's and HISS's rest on an extended curve.", "HSE06": 0.05, "HISS": 0.01}, {"member": "Hf_C", "note": "HSE06's is over 2.5."}, {"member": "W_C", "note": "HSE06's is over 2.5."}, {"member": "Re_C", "note": "HSE06's is over 2.5."}, {"member": "Os_C", "note": "HSE06's is over 2.5."}, {"member": "Ir_C", "note": "HSE06's is over 2.5."}, {"member": "Pt_C", "note": "Its own record has further notes. HSE06's is not found, as the level stops moving."}, {"member": "Au_C", "note": "Its own record has further notes. HSE06's is over 2.5."}, {"member": "Hg_C", "note": "Its own record has further notes. HSE06's is over 2.5."}]}, {"quantity": "the classical barrier to capturing a hole, in eV, where the level is in the gap and the curves give one under 2.5", "methods_and_checks": ["DFT, in supercells of 120 to 224 sites, with the screened hybrid HSE06, r²SCAN with 1/ε∞ of exact exchange (DD-r²SCAN), the middle-range hybrid HISS and plain r²SCAN. Each has its own band edges and its own curves, along the line between the two charges' minima. A small v is a vacancy. These missed their lab check: half of 16 in HSE06 were 0.12 to 2.3 eV where the measured activation energy is under 0.09, so a high one doesn't show that the real capture is slow."], "members": [{"member": "v_C", "note": "Its own record has further notes."}, {"member": "Li_C", "note": "Its own record has further notes. HSE06's is over 2.5."}, {"member": "Be_C", "note": "Its own record has further notes.", "HSE06": 0.02, "HISS": 0.0}, {"member": "N_C", "note": "Its own record has further notes. HSE06's is not found, as the level stops moving."}, {"member": "O_C", "note": "Its own record has further notes. HSE06's is not found, as the level stops moving."}, {"member": "F_C", "note": "Its own record has further notes. HSE06's is not found, as the level stops moving."}, {"member": "Mg_C", "note": "HSE06's is over 2.5."}, {"member": "Al_C", "note": "HISS's rests on an extended curve.", "HSE06": 0.02, "HISS": 0.01}, {"member": "S_C", "note": "Its own record has further notes. HSE06's is over 2.5."}, {"member": "Cl_C", "note": "Its own record has further notes. HSE06's, HISS's and r²SCAN's rest on an extended curve."}, {"member": "Sc_C", "note": "Its own record has further notes. HSE06's is not found, as too few points count. DD-r²SCAN's and HISS's rest on an extended curve."}, {"member": "Ti_C", "HSE06": 0.04, "HISS": 0.0}, {"member": "V_C", "note": "Its own record has further notes. HSE06's is not found, as the level stops moving."}, {"member": "Mn_C", "note": "HSE06's is over 2.5."}, {"member": "Fe_C", "note": "HISS's rests on an extended curve."}, {"member": "Co_C", "note": "HSE06's is over 2.5."}, {"member": "Ni_C", "note": "Its own record has further notes. HSE06's, DD-r²SCAN's, HISS's and r²SCAN's rest on an extended curve."}, {"member": "Cu_C", "note": "Its own record has further notes. HSE06's, DD-r²SCAN's and HISS's rest on an extended curve."}, {"member": "Zn_C", "note": "Its own record has further notes. r²SCAN's rests on an extended curve."}, {"member": "Ga_C", "note": "Its own record has further notes. DD-r²SCAN's and HISS's rest on an extended curve.", "HSE06": 0.01, "HISS": 0.0}, {"member": "As_C", "note": "HSE06's is over 2.5."}, {"member": "Se_C", "note": "HSE06's is over 2.5."}, {"member": "Y_C", "note": "Its own record has further notes. HSE06's is over 2.5. r²SCAN's rests on an extended curve."}, {"member": "Zr_C", "note": "HSE06's, DD-r²SCAN's and HISS's rest on an extended curve.", "HSE06": 0.05}, {"member": "Nb_C", "note": "Its own record has further notes. HSE06's is not found, as the level stops moving."}, {"member": "Mo_C", "note": "Its own record has further notes. HSE06's is not found, as the level stops moving."}, {"member": "Tc_C", "note": "HSE06's is over 2.5."}, {"member": "Ru_C", "note": "HISS's rests on an extended curve.", "HSE06": 0.01}, {"member": "Rh_C", "note": "HSE06's is over 2.5."}, {"member": "Pd_C", "note": "Its own record has further notes. HSE06's is over 2.5."}, {"member": "Ag_C", "note": "Its own record has further notes. HSE06's is over 2.5. r²SCAN's rests on an extended curve."}, {"member": "Cd_C", "note": "HSE06's is over 2.5."}, {"member": "In_C", "note": "HSE06's, DD-r²SCAN's and HISS's rest on an extended curve."}, {"member": "Sb_C", "note": "HSE06's is over 2.5."}, {"member": "Hf_C", "note": "HSE06's, DD-r²SCAN's, HISS's and r²SCAN's rest on an extended curve.", "HSE06": 0.06}, {"member": "W_C", "note": "HSE06's is over 2.5. r²SCAN's rests on an extended curve."}, {"member": "Re_C", "note": "HSE06's is over 2.5."}, {"member": "Os_C", "note": "HSE06's and DD-r²SCAN's rest on an extended curve."}, {"member": "Ir_C", "note": "HSE06's is over 2.5."}, {"member": "Pt_C", "note": "Its own record has further notes. HSE06's is over 2.5."}, {"member": "Au_C", "note": "Its own record has further notes. HSE06's is over 2.5."}, {"member": "Hg_C", "note": "Its own record has further notes. HSE06's is over 2.5."}]}]}